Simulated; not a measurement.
{"formula": "GeF2", "space_group": "Pnma", "property": "surface energy and band edges", "of": {"face": "(1 2 0)", "termination": "half a plane of F, with Ge at 0.28 Å beneath it as cut"}, "method": {"name": "r²SCAN+rVV10 on a slab", "program": "dft"}, "notes": ["The cut leaves half of one plane on each side, and a face that ends in a whole plane can have very different values.", "The cut breaks 5.4 Ge–F (1.96 Å) bonds per nm², for the two new faces together.", "The slab is bare and stoichiometric. A learned potential (PET-OMat) chose its cut and starting positions, from which r²SCAN+rVV10 relaxed it, with its middle held.", "The remaining notes are on the crystal's structure and ground state.", "The gap of a halide in r²SCAN+rVV10 is typically 25 to 35% too narrow, by our tests."], "caution": "Some of these results are doubtful; see the notes after them.", "structure": {"cell": {"a": 8.271, "b": 5.224, "c": 4.285}, "sites": [["Ge", "4c", 0.1131, 0.25, 0.2612], ["F", "4a", 0, 0, 0], ["F", "4c", 0.2781, 0.25, 0.9819]], "relaxed_in": "r²SCAN+rVV10", "starting_structure": "a calculated one from the Materials Project", "slab": {"atoms": 192, "thickness_A": 19.9, "surface_cell": {"a": 8.57, "b": 17.35, "gamma": 90.0}}}, "values": {"surface_energy_J_per_m2": null, "ionisation_energy_eV": null, "electron_affinity_eV": null}, "ground_state": {"method": "r²SCAN+rVV10", "program": "dft", "energy_above_hull_meV_per_atom": 28, "magnetic_order": "none"}, "notes_on_the_results": {"notes": ["More than 3.5 Å below the face, neighbouring atoms move 0.5 Å against each other as the slab relaxes, so it may no longer be a piece of this crystal. So its figures are unreliable, and none is given as a value.", "The remaining notes are on the crystal's structure and ground state.", "Another structure of this formula, a measured one (COD 1528938) in space group P2_12_12_1, lies 7 meV per atom below the crystal."], "on_the_method": {"known_error": "None applies, since it gives no value."}}, "run_times": {"this_property": ["The learned potential PET-OMat, first guess at the structure, which DFT may not use (12 atoms): 12 s on 4 vCPUs (AMD EPYC).", "The learned potential PET-OMat, screening and relaxations of candidate slabs, 4 runs (at most 128 atoms): from 87 s (1 face) to 10 min (12 faces) on 16 vCPUs, summing to 22 min.", "r²SCAN+rVV10 relaxation in a fixed cell, 10 runs (cell with vacuum): from 29 s (36 atoms, 8 k-points, 8 steps) to 4.0 min (144 atoms, 4 k-points, 12 steps) on 16 vCPUs (AMD EPYC), summing to 15 min.", "r²SCAN+rVV10 single point, 14 runs (cell with vacuum): from 13 s (60 atoms, 3 k-points) to 2.4 min (192 atoms, 6 k-points) on 16 vCPUs (AMD EPYC), summing to 9.6 min.", "r²SCAN+rVV10 single point, 6 runs: from 8 s (12 atoms, 90 k-points) to 31 s (36 atoms, 6 k-points, cell with vacuum) on 4 vCPUs (AMD EPYC), summing to 1.7 min.", "r²SCAN+rVV10 single point with band energies, 5 runs (cell with vacuum): from 70 s (60 atoms, 15 k-points, bands at 21 k-points) to 4.4 min (192 atoms, 6 k-points, bands at 17 k-points) on 16 vCPUs (AMD EPYC), summing to 12 min.", "r²SCAN+rVV10 single point with band energies, 2 runs (12 atoms, bands at 1 k-point): 7 s (54 k-points) and 8 s (32 k-points) on 4 vCPUs (AMD EPYC).", "HSE06 single point with band energies (12 atoms, 32 k-points, bands at 2 k-points): 13 s on 16 vCPUs (AMD EPYC).", "HSE06 single point, 4 runs (cell with vacuum): from 54 s (36 atoms, 6 k-points) to 1.9 min (96 atoms, 2 k-points) on 16 vCPUs (AMD EPYC), summing to 5.3 min.", "Together these used 17 vCPU-hours.", "These runs were for 5 cuts of its faces together."]}}